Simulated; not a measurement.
{"formula": "Ca4ZnO5", "space_group": "I4", "property": "Seebeck coefficient against doping and temperature", "of": {"carriers": "electrons"}, "method": {"name": "Boltzmann equation at a constant relaxation time, on r²SCAN's bands with spin–orbit coupling", "program": "The DFT code and BoltzTraP2 26.3.1", "known_error": "In our only tests with gaps over 1 eV in r²SCAN, on three oxides and TiCoSb, whose gaps reach 2.2 eV, it fell short of all 14 measured coefficients, typically by a third."}, "notes": ["BoltzTraP2 interpolated the bands from 228 k-points that symmetry leaves distinct, and misses further points near the edges by about 1 meV.", "Each mass is that of one parabolic band with as many electrons and the same conductivity or Seebeck coefficient.", "The values without an axis are for grains of all orientations side by side.", "While one sign of carrier conducts, the coefficient depends on how the relaxation time changes with energy, and not on its length. The second set of values has scattering in proportion to the density of states, which in doped crystals missed measurements by more, nearly always falling short, and sometimes had the wrong sign.", "The highest power factor is sought among the dopings of 10¹⁷ to 10²¹ per cm³ that give the coefficient the carriers' own sign, and leave the Fermi level within 0.5 eV of the gap.", "Doping only moves the Fermi level in the static crystal's bands, which is crude at 10²¹ per cm³. Phonon drag and polarons are left out, and whether the crystal can be so doped or so heated isn't calculated.", "The remaining notes are on the crystal's structure and ground state.", "The gap in r²SCAN is typically 20 to 30% too narrow, by our tests."], "caution": "Some of these results are doubtful; see the notes after them.", "structure": {"cell": {"a": 7.385, "c": 4.776}, "sites": [["Ca", "8c", 0.1011, 0.2965, 0], ["Zn", "2a", 0, 0, 0.4659], ["O", "2a", 0, 0, 0.0358], ["O", "8c", 0.0942, 0.2891, 0.5036]], "relaxed_in": "r²SCAN", "starting_structure": "a calculated one from the Alexandria database"}, "values": {"net_doping_per_cm3": [1e+18, 1e+19, 1e+20, 1e+21], "seebeck_coefficient_microvolt_per_K": {"300 K": [-387, -198, -62, null], "600 K": [-478, -284, -115, null], "900 K": [-533, -337, -156, null]}, "seebeck_coefficient_with_scattering_by_density_of_states_microvolt_per_K": {"300 K": [-336, -154, -36, null], "600 K": [-426, -233, -74, null], "900 K": [-478, -282, -106, null]}, "seebeck_coefficient_by_axis_microvolt_per_K": {"a": {"300 K": [-386, -198, -61, null], "600 K": [-477, -282, -113, null], "900 K": [-531, -335, -154, null]}, "c": {"300 K": [-388, -199, -63, null], "600 K": [-481, -286, -118, null], "900 K": [-538, -341, -162, null]}}, "conductivity_over_relaxation_time_1e18_per_ohm_m_s": {"300 K": [0.062, 0.62, 5.7, null], "600 K": [0.059, 0.59, 5.5, null], "900 K": [0.056, 0.56, 5.3, null]}, "conductivity_over_relaxation_time_by_axis_1e18_per_ohm_m_s": {"a": {"300 K": [0.063, 0.62, 5.7, null], "600 K": [0.06, 0.59, 5.5, null], "900 K": [0.056, 0.56, 5.2, null]}, "c": {"300 K": [0.061, 0.6, 5.7, null], "600 K": [0.059, 0.58, 5.5, null], "900 K": [0.056, 0.56, 5.4, null]}}, "fermi_level_above_the_conduction_band_bottom_eV": {"300 K": [-0.05, 0.02, 0.17, null], "600 K": [-0.16, -0.03, 0.15, null], "900 K": [-0.29, -0.1, 0.13, null]}, "conductivity_mass_in_electron_masses": {"300 K": [0.45, 0.46, 0.5, null], "600 K": [0.48, 0.48, 0.51, null], "900 K": [0.5, 0.5, 0.53, null]}, "seebeck_mass_in_electron_masses": {"300 K": [0.44, 0.44, 0.45, null], "600 K": [0.44, 0.45, 0.46, null], "900 K": [0.45, 0.46, 0.47, null]}, "highest_power_factor_over_relaxation_time_1e10_W_per_m_K2_s": {"300 K": 2.7, "600 K": 7.3, "900 K": 13}, "doping_at_that_power_factor_per_cm3": {"300 K": 3e+19, "600 K": 7e+19, "900 K": 1e+20}, "seebeck_coefficient_at_that_power_factor_microvolt_per_K": {"300 K": -130, "600 K": -136, "900 K": -139}, "gap_of_these_bands_eV": 3.88}, "ground_state": {"method": "r²SCAN", "program": "dft", "energy_above_hull_meV_per_atom": 61, "magnetic_order": "none"}, "notes_on_the_results": {"notes": ["The bands have a gap of 3.88 eV, against a gap of 3.88 eV without spin–orbit coupling.", "Within 0.3 eV of their bottom, the conduction bands have minima at Γ (one valley).", "A null Seebeck coefficient at one doping is where the Fermi level would lie over 0.5 eV beyond the gap, which wasn't calculated."]}, "run_times": {"this_property": ["r²SCAN+SOC single point with band energies, 3 runs (10 atoms, 81 k-points): from 9 s (bands at 49 k-points) to 27 s (bands at 165 k-points) on 16 vCPUs (AMD EPYC), summing to 51 s.", "BoltzTraP2, band interpolation and Boltzmann transport (10 atoms, 24 bands, 228 irreducible k-points): 12 s on 4 vCPUs (AMD EPYC).", "BoltzTraP2, band interpolation and search for valleys (10 atoms, 24 bands, 228 irreducible k-points): 5 s on 4 vCPUs (AMD EPYC).", "Together these used 15 vCPU-minutes."]}}